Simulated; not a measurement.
{"formula": "HfRh2Ir", "space_group": "P4/mmm", "property": "electric field gradients and quadrupole couplings", "method": {"name": "r²SCAN", "program": "dft", "known_error": "These runs use's own PAW data, which differ from the ground state's."}, "notes": ["The gradients are for atoms at rest. Vzz is the tensor's principal value of largest size. A coupling is the size of eQVzz/h, for the isotope's tabulated quadrupole moment Q (Stone, IAEA, INDC(NDS)-0833, 2021).", "Spin–orbit coupling is left out, which can move the gradients at and beside Hf and Ir. In our tests it moved some heavy elements' by next to nothing, and Bi's in Bi₂Se₃ by over half."], "caution": "Some of these results are doubtful; see the notes after them.", "structure": {"cell": {"a": 3.924, "c": 3.927}, "sites": [["Hf", "1a", 0, 0, 0], ["Rh", "2e", 0, 0.5, 0.5], ["Ir", "1c", 0.5, 0.5, 0]], "relaxed_in": "r²SCAN", "starting_structure": "a calculated one from the Alexandria database"}, "values": {"sites": {"Hf": {"Vzz_1e21_V_per_m2": 4.0, "asymmetry": 0.0, "isotope": "177Hf", "quadrupole_coupling_size_MHz": 326, "highest_NQR_line_MHz": 69.8}, "Rh": {"Vzz_1e21_V_per_m2": -3.12, "asymmetry": 0.21}, "Ir": {"Vzz_1e21_V_per_m2": -7.7, "asymmetry": 0.0, "Vzz_axis": "along c", "isotope": "191Ir", "quadrupole_coupling_size_MHz": 152, "highest_NQR_line_MHz": 75.9}}}, "ground_state": {"method": "r²SCAN", "program": "dft", "energy_above_hull_meV_per_atom": 1, "magnetic_order": "none"}, "notes_on_the_results": {"notes": ["By Löwdin's projections in the DFT code, Ir's d orbitals hold 7.94 electrons, and dxy + dx²−y² − (dxz + dyz)/2 − dz² is +0.07, with z along the axis of Vzz. These counts move charge from anions to cations, so they compare only between sites with like neighbours, and to about 0.03 electron. A positive imbalance makes Vzz more positive, but uneven p orbitals, which aren't counted, often outweigh it.", "The gradient at Ir is less sure than the known error says.", "At Hf and Rh, a coarser mesh of k-points may change the gradient by up to a quarter, or by 0.04 × 10²¹ V/m² where it is small."]}, "run_times": {"this_property": ["r²SCAN single point with electric field gradients (4 atoms, 16,000 k-points): 3.7 min on 4 vCPUs (Intel Xeon).", "r²SCAN single point with electric field gradients on a coarser k-mesh as a check (4 atoms, 6,300 k-points): 1.9 min on 4 vCPUs (Intel Xeon).", "r²SCAN single point (4 atoms, 3,528 k-points): 24 s on 4 vCPUs (AMD EPYC).", "Together these used 24 vCPU-minutes."]}}